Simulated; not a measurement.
{"material": "amorphous Ti₀.₅Y₀.₅O₁.₂₇N₀.₃₂ on 4H-SiC", "family": "amorphous insulators on GaN and silicon carbide", "design": {"channel": "4H-SiC", "host": "Y", "guest": "Ti", "share": 0.5, "nitrogen": 0.2}, "what": "one periodic stack of amorphous Ti₀.₅Y₀.₅O₁.₂₇N₀.₃₂ and 4H-SiC(0001), with two interfaces", "formula": "Ti19Y19C120H24N15O56Si120", "method": "Quenched from the melt with the learned potential PET-MAD, and partly relaxed in r²SCAN with the channel's inner planes held. The barriers use this stack's line-up, HSE06 edges for the channel, and dielectric-dependent PBE0 edges for the vibrating glass. The channel is two mirrored halves, whose backs are capped with hydrogen and face each other across a gap.", "check_against_measurements": {"summary": "Barriers for holes were compared with 18 photoemission values from three groups, mostly of simple oxides on GaN. A change of insulator within one group's values was 0.63 eV off, against 1.03 eV for predicting no change, but among the metal oxides alone it was hardly better than predicting no change. Barriers for electrons failed the same check (1.6 eV off, no better than no change), and oxynitrides, the interface's own dipole and the other properties are unchecked.", "properties": {"barrier for holes": {"bar": "missed, with an error in a change of 0.63 eV, where 0.5 was allowed and predicting no change gives 1.03", "least_change_taken_as_resolved": "0.65 eV"}}, "failed": {"barrier for electrons": "an error in a change of 1.63 eV, against a bar of 0.50 and 1.60 for predicting no change"}}, "known_limit": "Against 12 measured cases on GaN and SiC, ten of this method's conduction edges were within about 0.8 eV, as often high as low. MgO's was about 3 eV too low, and that of an oxide of Al and Ti 1.5 eV too high. So a change in the barrier for electrons between insulators was no better than predicting none.", "caveats": ["By our own rule, a cell is partly crystallised if its cations' strongest Bragg peak is over half a perfect crystal's. Glassy ones have 0.15 to 0.4 of it, and some lie between.", "The hybrid's gaps of these glasses can miss those of real films by about 2 eV either way. Silica's is 9.9 eV against a measured 8.9 (Afanas'ev and Stesmans, 2000), and MgO's barriers on GaN are 2.3 eV for holes and 0.1 for electrons, against a measured 1.2 and 2.8 (Supardan and colleagues, 2019)."], "quench_ps": 13.8, "partly_crystallised": false, "strongest_bragg_peak_of_the_cations": 0.245, "barriers_ev": {"electrons": -0.2, "holes": 1.308}, "r2scan_gap_at_one_k_point_ev": 1.582, "largest_force_left_ev_angstrom": 0.048, "structure_from_learned_potential": {"lattice_angstrom": [[9.228, 5.328, 0.0], [-9.228, 5.328, 0.0], [0.0, 0.0, 44.735]], "sites_fractional": [["Si", 0.9948, 0.4972, 0.6148], ["Si", 0.1627, 0.8326, 0.6134], ["Si", 0.9993, 0.0005, 0.6125], ["Si", 0.1688, 0.3347, 0.6132], ["Si", 0.3307, 0.6658, 0.6133], ["Si", 0.3322, 0.1656, 0.6129], ["Si", 0.499, 0.502, 0.6123], ["Si", 0.6661, 0.8302, 0.6121], ["Si", 0.4947, 0.0023, 0.6116], ["Si", 0.6654, 0.337, 0.6118], ["Si", 0.8322, 0.6702, 0.6141], ["Si", 0.8282, 0.1625, 0.6141], ["C", 0.1634, 0.6649, 0.6], ["C", 0.3284, 0.9986, 0.5978], ["C", 0.1664, 0.1678, 0.599], ["C", 0.3323, 0.5013, 0.5985], ["C", 0.4978, 0.8338, 0.5992], ["C", 0.4973, 0.3339, 0.5988], ["C", 0.6659, 0.665, 0.598], ["C", 0.8321, 0.9995, 0.5986], ["C", 0.6648, 0.168, 0.5987], ["C", 0.8332, 0.5035, 0.5989], ["C", 0.998, 0.8336, 0.5989], ["C", 0.9985, 0.3314, 0.6], ["Si", 0.1659, 0.6662, 0.5571], ["Si", 0.3322, 0.9996, 0.5561], ["Si", 0.1665, 0.1669, 0.5566], ["Si", 0.333, 0.5003, 0.5564], ["Si", 0.4993, 0.8332, 0.5566], ["Si", 0.4995, 0.3334, 0.5564], ["Si", 0.6668, 0.6661, 0.5563], ["Si", 0.8333, 0.0002, 0.5565], ["Si", 0.6667, 0.167, 0.5565], ["Si", 0.8337, 0.5011, 0.5568], ["Si", 0.9995, 0.8331, 0.5566], ["Si", 0.9997, 0.333, 0.5572], ["C", 0.1667, 0.5, 0.5424], ["C", 0.3333, 0.8333, 0.5424], ["C", 0.1667, 1.0, 0.5424], ["C", 0.3333, 0.3333, 0.5424], ["C", 0.5, 0.6667, 0.5424], ["C", 0.5, 0.1667, 0.5424], ["C", 0.6667, 0.5, 0.5424], ["C", 0.8333, 0.8333, 0.5424], ["C", 0.6667, 1.0, 0.5424], ["C", 0.8333, 0.3333, 0.5424], ["C", 0.0, 0.6667, 0.5424], ["C", 0.0, 0.1667, 0.5424], ["Si", 0.1667, 0.5, 0.5], ["Si", 0.3333, 0.8333, 0.5], ["Si", 0.1667, 1.0, 0.5], ["Si", 0.3333, 0.3333, 0.5], ["Si", 0.5, 0.6667, 0.5], ["Si", 0.5, 0.1667, 0.5], ["Si", 0.6667, 0.5, 0.5], ["Si", 0.8333, 0.8333, 0.5], ["Si", 0.6667, 1.0, 0.5], ["Si", 0.8333, 0.3333, 0.5], ["Si", 0.0, 0.6667, 0.5], ["Si", 0.0, 0.1667, 0.5], ["C", 0.1667, 0.6667, 0.4859], ["C", 0.3333, 0.0, 0.4859], ["C", 0.1667, 0.1667, 0.4859], ["C", 0.3333, 0.5, 0.4859], ["C", 0.5, 0.8333, 0.4859], ["C", 0.5, 0.3333, 0.4859], ["C", 0.6667, 0.6667, 0.4859], ["C", 0.8333, 0.0, 0.4859], ["C", 0.6667, 0.1667, 0.4859], ["C", 0.8333, 0.5, 0.4859], ["C", 0.0, 0.8333, 0.4859], ["C", 0.0, 0.3333, 0.4859], ["Si", 0.1667, 0.6667, 0.4437], ["Si", 0.3333, 0.0, 0.4437], ["Si", 0.1667, 0.1667, 0.4437], ["Si", 0.3333, 0.5, 0.4437], ["Si", 0.5, 0.8333, 0.4437], ["Si", 0.5, 0.3333, 0.4437], ["Si", 0.6667, 0.6667, 0.4437], ["Si", 0.8333, 0.0, 0.4437], ["Si", 0.6667, 0.1667, 0.4437], ["Si", 0.8333, 0.5, 0.4437], ["Si", 0.0, 0.8333, 0.4437], ["Si", 0.0, 0.3333, 0.4437], ["C", 1.0, 0.5, 0.4298], ["C", 0.1667, 0.8333, 0.4298], ["C", 0.0, 0.0, 0.4298], ["C", 0.1667, 0.3333, 0.4298], ["C", 0.3333, 0.6667, 0.4298], ["C", 0.3333, 0.1667, 0.4298], ["C", 0.5, 0.5, 0.4298], ["C", 0.6667, 0.8333, 0.4298], ["C", 0.5, 1.0, 0.4298], ["C", 0.6667, 0.3333, 0.4298], ["C", 0.8333, 0.6667, 0.4298], ["C", 0.8333, 0.1667, 0.4298], ["Si", 1.0, 0.5, 0.3875], ["Si", 0.1667, 0.8333, 0.3875], ["Si", 0.0, 0.0, 0.3875], ["Si", 0.1667, 0.3333, 0.3875], ["Si", 0.3333, 0.6667, 0.3875], ["Si", 0.3333, 0.1667, 0.3875], ["Si", 0.5, 0.5, 0.3875], ["Si", 0.6667, 0.8333, 0.3875], ["Si", 0.5, 1.0, 0.3875], ["Si", 0.6667, 0.3333, 0.3875], ["Si", 0.8333, 0.6667, 0.3875], ["Si", 0.8333, 0.1667, 0.3875], ["C", 0.1667, 0.6667, 0.3734], ["C", 0.3333, 0.0, 0.3734], ["C", 0.1667, 0.1667, 0.3734], ["C", 0.3333, 0.5, 0.3734], ["C", 0.5, 0.8333, 0.3734], ["C", 0.5, 0.3333, 0.3734], ["C", 0.6667, 0.6667, 0.3734], ["C", 0.8333, 0.0, 0.3734], ["C", 0.6667, 0.1667, 0.3734], ["C", 0.8333, 0.5, 0.3734], ["C", 0.0, 0.8333, 0.3734], ["C", 0.0, 0.3333, 0.3734], ["H", 0.1667, 0.6667, 0.3494], ["H", 0.3333, 0.0, 0.3494], ["H", 0.1667, 0.1667, 0.3494], ["H", 0.3333, 0.5, 0.3494], ["H", 0.5, 0.8333, 0.3494], ["H", 0.5, 0.3333, 0.3494], ["H", 0.6667, 0.6667, 0.3494], ["H", 0.8333, 0.0, 0.3494], ["H", 0.6667, 0.1667, 0.3494], ["H", 0.8333, 0.5, 0.3494], ["H", 0.0, 0.8333, 0.3494], ["H", 0.0, 0.3333, 0.3494], ["Si", 0.0038, 0.5039, 0.9966], ["Si", 0.1681, 0.8352, 0.0028], ["Si", 0.0012, 0.9988, 0.0], ["Si", 0.1693, 0.3369, 0.999], ["Si", 0.3395, 0.6741, 0.9993], ["Si", 0.331, 0.1701, 0.998], ["Si", 0.5026, 0.5058, 0.9984], ["Si", 0.6667, 0.8394, 0.0018], ["Si", 0.5018, 0.0053, 0.9995], ["Si", 0.6655, 0.3356, 0.9989], ["Si", 0.8323, 0.6695, 0.0], ["Si", 0.8386, 0.1677, 0.9987], ["C", 0.1693, 0.6679, 0.0136], ["C", 0.3345, 0.0051, 0.0135], ["C", 0.1666, 0.1688, 0.0137], ["C", 0.3352, 0.5041, 0.0132], ["C", 0.501, 0.8392, 0.0148], ["C", 0.4991, 0.3358, 0.0131], ["C", 0.6667, 0.6708, 0.0146], ["C", 0.8361, 0.0024, 0.0143], ["C", 0.6706, 0.1703, 0.0131], ["C", 0.8347, 0.5019, 0.0128], ["C", 0.0005, 0.8336, 0.0148], ["C", 0.0022, 0.3368, 0.013], ["Si", 0.1668, 0.6663, 0.0561], ["Si", 0.3335, 0.0011, 0.0561], ["Si", 0.1669, 0.1674, 0.0559], ["Si", 0.3337, 0.5005, 0.0557], ["Si", 0.4999, 0.8342, 0.0565], ["Si", 0.4997, 0.3339, 0.0556], ["Si", 0.6663, 0.6668, 0.0563], ["Si", 0.834, 0.0008, 0.0563], ["Si", 0.6678, 0.1676, 0.0556], ["Si", 0.8336, 0.4999, 0.0554], ["Si", 0.0002, 0.8332, 0.0568], ["Si", 0.0002, 0.3341, 0.0555], ["C", 0.1667, 0.5, 0.0702], ["C", 0.3333, 0.8333, 0.0702], ["C", 0.1667, 1.0, 0.0702], ["C", 0.3333, 0.3333, 0.0702], ["C", 0.5, 0.6667, 0.0702], ["C", 0.5, 0.1667, 0.0702], ["C", 0.6667, 0.5, 0.0702], ["C", 0.8333, 0.8333, 0.0702], ["C", 0.6667, 1.0, 0.0702], ["C", 0.8333, 0.3333, 0.0702], ["C", 0.0, 0.6667, 0.0702], ["C", 0.0, 0.1667, 0.0702], ["Si", 0.1667, 0.5, 0.1126], ["Si", 0.3333, 0.8333, 0.1126], ["Si", 0.1667, 1.0, 0.1126], ["Si", 0.3333, 0.3333, 0.1126], ["Si", 0.5, 0.6667, 0.1126], ["Si", 0.5, 0.1667, 0.1126], ["Si", 0.6667, 0.5, 0.1126], ["Si", 0.8333, 0.8333, 0.1126], ["Si", 0.6667, 1.0, 0.1126], ["Si", 0.8333, 0.3333, 0.1126], ["Si", 0.0, 0.6667, 0.1126], ["Si", 0.0, 0.1667, 0.1126], ["C", 0.1667, 0.6667, 0.1267], ["C", 0.3333, 0.0, 0.1267], ["C", 0.1667, 0.1667, 0.1267], ["C", 0.3333, 0.5, 0.1267], ["C", 0.5, 0.8333, 0.1267], ["C", 0.5, 0.3333, 0.1267], ["C", 0.6667, 0.6667, 0.1267], ["C", 0.8333, 0.0, 0.1267], ["C", 0.6667, 0.1667, 0.1267], ["C", 0.8333, 0.5, 0.1267], ["C", 0.0, 0.8333, 0.1267], ["C", 0.0, 0.3333, 0.1267], ["Si", 0.1667, 0.6667, 0.1689], ["Si", 0.3333, 0.0, 0.1689], ["Si", 0.1667, 0.1667, 0.1689], ["Si", 0.3333, 0.5, 0.1689], ["Si", 0.5, 0.8333, 0.1689], ["Si", 0.5, 0.3333, 0.1689], ["Si", 0.6667, 0.6667, 0.1689], ["Si", 0.8333, 0.0, 0.1689], ["Si", 0.6667, 0.1667, 0.1689], ["Si", 0.8333, 0.5, 0.1689], ["Si", 0.0, 0.8333, 0.1689], ["Si", 0.0, 0.3333, 0.1689], ["C", 1.0, 0.5, 0.1828], ["C", 0.1667, 0.8333, 0.1828], ["C", 0.0, 0.0, 0.1828], ["C", 0.1667, 0.3333, 0.1828], ["C", 0.3333, 0.6667, 0.1828], ["C", 0.3333, 0.1667, 0.1828], ["C", 0.5, 0.5, 0.1828], ["C", 0.6667, 0.8333, 0.1828], ["C", 0.5, 1.0, 0.1828], ["C", 0.6667, 0.3333, 0.1828], ["C", 0.8333, 0.6667, 0.1828], ["C", 0.8333, 0.1667, 0.1828], ["Si", 1.0, 0.5, 0.2251], ["Si", 0.1667, 0.8333, 0.2251], ["Si", 0.0, 0.0, 0.2251], ["Si", 0.1667, 0.3333, 0.2251], ["Si", 0.3333, 0.6667, 0.2251], ["Si", 0.3333, 0.1667, 0.2251], ["Si", 0.5, 0.5, 0.2251], ["Si", 0.6667, 0.8333, 0.2251], ["Si", 0.5, 1.0, 0.2251], ["Si", 0.6667, 0.3333, 0.2251], ["Si", 0.8333, 0.6667, 0.2251], ["Si", 0.8333, 0.1667, 0.2251], ["C", 0.1667, 0.6667, 0.2392], ["C", 0.3333, 0.0, 0.2392], ["C", 0.1667, 0.1667, 0.2392], ["C", 0.3333, 0.5, 0.2392], ["C", 0.5, 0.8333, 0.2392], ["C", 0.5, 0.3333, 0.2392], ["C", 0.6667, 0.6667, 0.2392], ["C", 0.8333, 0.0, 0.2392], ["C", 0.6667, 0.1667, 0.2392], ["C", 0.8333, 0.5, 0.2392], ["C", 0.0, 0.8333, 0.2392], ["C", 0.0, 0.3333, 0.2392], ["H", 0.1667, 0.6667, 0.2632], ["H", 0.3333, 0.0, 0.2632], ["H", 0.1667, 0.1667, 0.2632], ["H", 0.3333, 0.5, 0.2632], ["H", 0.5, 0.8333, 0.2632], ["H", 0.5, 0.3333, 0.2632], ["H", 0.6667, 0.6667, 0.2632], ["H", 0.8333, 0.0, 0.2632], ["H", 0.6667, 0.1667, 0.2632], ["H", 0.8333, 0.5, 0.2632], ["H", 0.0, 0.8333, 0.2632], ["H", 0.0, 0.3333, 0.2632], ["O", 0.8504, 0.1622, 0.962], ["Y", 0.5928, 0.9237, 0.6756], ["O", 0.6578, 0.8431, 0.9647], ["O", 0.5284, 0.7504, 0.7606], ["O", 0.8201, 0.5031, 0.9101], ["O", 0.4543, 0.5357, 0.8342], ["O", 0.3522, 0.6887, 0.9629], ["Y", 0.1275, 0.0496, 0.7455], ["Ti", 0.58, 0.1931, 0.8671], ["O", 0.485, 0.501, 0.7718], ["Y", 0.988, 0.3201, 0.8607], ["Y", 0.2183, 0.8135, 0.8675], ["Ti", 0.5506, 0.6896, 0.8045], ["O", 0.0021, 0.9897, 0.9641], ["O", 0.0636, 0.561, 0.8648], ["N", 0.5155, 0.5229, 0.9601], ["O", 0.0373, 0.905, 0.8333], ["O", 0.9072, 0.2929, 0.7042], ["O", 0.3341, 0.2109, 0.7609], ["O", 0.8305, 0.6837, 0.6509], ["O", 0.5921, 0.183, 0.7643], ["Ti", 0.7208, 0.2134, 0.7334], ["O", 0.0775, 0.5989, 0.7385], ["Y", 0.438, 0.0061, 0.8064], ["O", 0.1736, 0.338, 0.9622], ["O", 0.4077, 0.038, 0.8565], ["N", 0.8873, 0.321, 0.7595], ["Y", 0.8187, 0.3145, 0.9333], ["Ti", 0.9092, 0.6355, 0.7472], ["O", 0.1822, 0.4429, 0.7714], ["Ti", 0.8183, 0.3216, 0.6698], ["N", 0.7491, 0.7925, 0.8079], ["Y", 0.6629, 0.5093, 0.683], ["O", 0.0048, 0.7576, 0.8892], ["N", 0.5234, 0.3024, 0.8085], ["O", 0.4498, 0.7014, 0.7063], ["N", 0.2084, 0.2855, 0.8499], ["Ti", 0.6746, 0.6941, 0.9461], ["Y", 0.0042, 0.1692, 0.6831], ["Ti", 0.0555, 0.4004, 0.7364], ["Ti", 0.8881, 0.5513, 0.8716], ["N", 0.1598, 0.8361, 0.6523], ["N", 0.8128, 0.1539, 0.6528], ["O", 0.9542, 0.6079, 0.7935], ["N", 0.9029, 0.9432, 0.7051], ["O", 0.6249, 0.1336, 0.9012], ["O", 0.9775, 0.3361, 0.813], ["O", 0.6857, 0.3189, 0.7039], ["Y", 0.0402, 0.1487, 0.9325], ["O", 0.9324, 0.6782, 0.7043], ["O", 0.0486, 0.2062, 0.7388], ["Ti", 0.4535, 0.8554, 0.7339], ["O", 0.6557, 0.3298, 0.9621], ["O", 0.7884, 0.3559, 0.8575], ["O", 0.1838, 0.4689, 0.6998], ["Ti", 0.3915, 0.4017, 0.8666], ["Y", 0.5112, 0.8816, 0.93], ["Ti", 0.4967, 0.5858, 0.7342], ["Y", 0.215, 0.5223, 0.93], ["O", 0.3267, 0.6527, 0.6508], ["O", 0.4996, 0.0072, 0.9634], ["O", 0.1892, 0.3411, 0.6505], ["O", 0.6775, 0.7621, 0.9077], ["Y", 0.8401, 0.8212, 0.8728], ["N", 0.8782, 0.0537, 0.8499], ["O", 0.3041, 0.7527, 0.907], ["Y", 0.3017, 0.342, 0.8002], ["O", 0.8169, 0.6311, 0.8446], ["N", 0.8294, 0.6864, 0.9622], ["O", 0.4803, 0.0045, 0.6483], ["N", 0.9773, 0.4834, 0.6531], ["O", 0.2413, 0.8048, 0.8209], ["Y", 0.7806, 0.3647, 0.8028], ["O", 0.6703, 0.3493, 0.6485], ["O", 0.0028, 0.0032, 0.6492], ["N", 0.0147, 0.5122, 0.9583], ["Ti", 0.9729, 0.8586, 0.6811], ["N", 0.9519, 0.8173, 0.7637], ["Y", 0.1331, 0.6539, 0.6865], ["O", 0.6603, 0.1296, 0.8273], ["Ti", 0.9118, 0.7638, 0.8067], ["O", 0.1712, 0.9954, 0.6999], ["O", 0.7991, 0.052, 0.7825], ["O", 0.6658, 0.8204, 0.6478], ["Ti", 0.7213, 0.9891, 0.8212], ["O", 0.3552, 0.8798, 0.6997], ["Ti", 0.9777, 0.221, 0.7827], ["Y", 0.0033, 0.6961, 0.9365], ["O", 0.5023, 0.3139, 0.881], ["O", 0.0499, 0.0363, 0.8898], ["Ti", 0.3356, 0.5045, 0.6752], ["O", 0.6793, 0.6584, 0.7241], ["N", 0.6409, 0.0064, 0.7248], ["O", 0.0893, 0.1411, 0.7954], ["O", 0.3491, 0.4367, 0.9035], ["Ti", 0.3039, 0.9919, 0.6719], ["Y", 0.4824, 0.3354, 0.933], ["Ti", 0.0676, 0.0851, 0.849], ["O", 0.4949, 0.5064, 0.6492], ["Ti", 0.5306, 0.3272, 0.7695], ["O", 0.335, 0.154, 0.6493], ["Y", 0.77, 0.8814, 0.7481], ["Y", 0.1772, 0.6504, 0.7868], ["N", 0.5274, 0.8385, 0.8186], ["O", 0.4288, 0.4438, 0.7035], ["O", 0.3267, 0.1746, 0.9616], ["O", 0.009, 0.3192, 0.9092], ["O", 0.3434, 0.862, 0.7643], ["O", 0.7345, 0.4792, 0.7586]]}, "structure_after_r2scan": {"lattice_angstrom": [[9.228, 5.328, 0.0], [-9.228, 5.328, 0.0], [0.0, 0.0, 44.735]], "sites_fractional": [["Si", 0.995, 0.4937, 0.6148], ["Si", 0.1633, 0.8294, 0.6132], ["Si", 0.9998, 0.9974, 0.6123], ["Si", 0.1697, 0.332, 0.613], ["Si", 0.3315, 0.6629, 0.6135], ["Si", 0.3322, 0.1623, 0.613], ["Si", 0.4996, 0.4994, 0.6121], ["Si", 0.6671, 0.8279, 0.6121], ["Si", 0.4953, 0.0, 0.6113], ["Si", 0.6658, 0.3338, 0.6119], ["Si", 0.8324, 0.6673, 0.6138], ["Si", 0.8289, 0.1598, 0.6136], ["C", 0.1641, 0.6621, 0.6001], ["C", 0.3289, 0.9963, 0.5978], ["C", 0.1669, 0.1652, 0.599], ["C", 0.3331, 0.4991, 0.5986], ["C", 0.4984, 0.8316, 0.5994], ["C", 0.4977, 0.3312, 0.599], ["C", 0.6661, 0.6628, 0.598], ["C", 0.8328, 0.9969, 0.5985], ["C", 0.6651, 0.1657, 0.5986], ["C", 0.8333, 0.5006, 0.599], ["C", 0.9986, 0.831, 0.5988], ["C", 0.9993, 0.3291, 0.5999], ["Si", 0.166, 0.6656, 0.557], ["Si", 0.3321, 0.9992, 0.5561], ["Si", 0.1667, 0.1664, 0.5566], ["Si", 0.3331, 0.5, 0.5564], ["Si", 0.4993, 0.8327, 0.5567], ["Si", 0.4995, 0.3329, 0.5565], ["Si", 0.6668, 0.6657, 0.5562], ["Si", 0.8334, 0.9998, 0.5565], ["Si", 0.6667, 0.1666, 0.5564], ["Si", 0.8337, 0.5006, 0.5568], ["Si", 0.9996, 0.8326, 0.5565], ["Si", 0.9998, 0.3325, 0.5571], ["C", 0.1667, 0.5, 0.5424], ["C", 0.3333, 0.8333, 0.5424], ["C", 0.1667, 1.0, 0.5424], ["C", 0.3333, 0.3333, 0.5424], ["C", 0.5, 0.6667, 0.5424], ["C", 0.5, 0.1667, 0.5424], ["C", 0.6667, 0.5, 0.5424], ["C", 0.8333, 0.8333, 0.5424], ["C", 0.6667, 1.0, 0.5424], ["C", 0.8333, 0.3333, 0.5424], ["C", 0.0, 0.6667, 0.5424], ["C", 0.0, 0.1667, 0.5424], ["Si", 0.1667, 0.5, 0.5], ["Si", 0.3333, 0.8333, 0.5], ["Si", 0.1667, 1.0, 0.5], ["Si", 0.3333, 0.3333, 0.5], ["Si", 0.5, 0.6667, 0.5], ["Si", 0.5, 0.1667, 0.5], ["Si", 0.6667, 0.5, 0.5], ["Si", 0.8333, 0.8333, 0.5], ["Si", 0.6667, 1.0, 0.5], ["Si", 0.8333, 0.3333, 0.5], ["Si", 0.0, 0.6667, 0.5], ["Si", 0.0, 0.1667, 0.5], ["C", 0.1667, 0.6667, 0.4859], ["C", 0.3333, 0.0, 0.4859], ["C", 0.1667, 0.1667, 0.4859], ["C", 0.3333, 0.5, 0.4859], ["C", 0.5, 0.8333, 0.4859], ["C", 0.5, 0.3333, 0.4859], ["C", 0.6667, 0.6667, 0.4859], ["C", 0.8333, 0.0, 0.4859], ["C", 0.6667, 0.1667, 0.4859], ["C", 0.8333, 0.5, 0.4859], ["C", 0.0, 0.8333, 0.4859], ["C", 0.0, 0.3333, 0.4859], ["Si", 0.1667, 0.6667, 0.4437], ["Si", 0.3333, 0.0, 0.4437], ["Si", 0.1667, 0.1667, 0.4437], ["Si", 0.3333, 0.5, 0.4437], ["Si", 0.5, 0.8333, 0.4437], ["Si", 0.5, 0.3333, 0.4437], ["Si", 0.6667, 0.6667, 0.4437], ["Si", 0.8333, 0.0, 0.4437], ["Si", 0.6667, 0.1667, 0.4437], ["Si", 0.8333, 0.5, 0.4437], ["Si", 0.0, 0.8333, 0.4437], ["Si", 0.0, 0.3333, 0.4437], ["C", 1.0, 0.5, 0.4298], ["C", 0.1667, 0.8333, 0.4298], ["C", 0.0, 0.0, 0.4298], ["C", 0.1667, 0.3333, 0.4298], ["C", 0.3333, 0.6667, 0.4298], ["C", 0.3333, 0.1667, 0.4298], ["C", 0.5, 0.5, 0.4298], ["C", 0.6667, 0.8333, 0.4298], ["C", 0.5, 1.0, 0.4298], ["C", 0.6667, 0.3333, 0.4298], ["C", 0.8333, 0.6667, 0.4298], ["C", 0.8333, 0.1667, 0.4298], ["Si", 1.0, 0.5, 0.3875], ["Si", 0.1667, 0.8333, 0.3875], ["Si", 0.0, 0.0, 0.3875], ["Si", 0.1667, 0.3333, 0.3875], ["Si", 0.3333, 0.6667, 0.3875], ["Si", 0.3333, 0.1667, 0.3875], ["Si", 0.5, 0.5, 0.3875], ["Si", 0.6667, 0.8333, 0.3875], ["Si", 0.5, 1.0, 0.3875], ["Si", 0.6667, 0.3333, 0.3875], ["Si", 0.8333, 0.6667, 0.3875], ["Si", 0.8333, 0.1667, 0.3875], ["C", 0.1667, 0.6667, 0.3734], ["C", 0.3333, 0.0, 0.3734], ["C", 0.1667, 0.1667, 0.3734], ["C", 0.3333, 0.5, 0.3734], ["C", 0.5, 0.8333, 0.3734], ["C", 0.5, 0.3333, 0.3734], ["C", 0.6667, 0.6667, 0.3734], ["C", 0.8333, 0.0, 0.3734], ["C", 0.6667, 0.1667, 0.3734], ["C", 0.8333, 0.5, 0.3734], ["C", 0.0, 0.8333, 0.3734], ["C", 0.0, 0.3333, 0.3734], ["H", 0.1667, 0.6667, 0.3494], ["H", 0.3333, 0.0, 0.3494], ["H", 0.1667, 0.1667, 0.3494], ["H", 0.3333, 0.5, 0.3494], ["H", 0.5, 0.8333, 0.3494], ["H", 0.5, 0.3333, 0.3494], ["H", 0.6667, 0.6667, 0.3494], ["H", 0.8333, 0.0, 0.3494], ["H", 0.6667, 0.1667, 0.3494], ["H", 0.8333, 0.5, 0.3494], ["H", 0.0, 0.8333, 0.3494], ["H", 0.0, 0.3333, 0.3494], ["Si", 0.0013, 0.4987, 0.9963], ["Si", 0.1682, 0.8353, 0.0083], ["Si", 0.0019, 0.0031, 0.9988], ["Si", 0.1681, 0.3361, 0.9994], ["Si", 0.3402, 0.6718, 0.9993], ["Si", 0.3309, 0.1716, 0.9973], ["Si", 0.5029, 0.5034, 0.9981], ["Si", 0.6665, 0.8388, 0.0011], ["Si", 0.5005, 0.0036, 0.0], ["Si", 0.6674, 0.3324, 0.9992], ["Si", 0.8321, 0.6677, 1.0], ["Si", 0.8336, 0.1646, 0.0], ["C", 0.1685, 0.6668, 0.0129], ["C", 0.3335, 0.0055, 0.0134], ["C", 0.1673, 0.169, 0.0135], ["C", 0.3357, 0.503, 0.0133], ["C", 0.5006, 0.8377, 0.0146], ["C", 0.5, 0.334, 0.0126], ["C", 0.6667, 0.6701, 0.0142], ["C", 0.8355, 0.0001, 0.0142], ["C", 0.6673, 0.1675, 0.0142], ["C", 0.8351, 0.5008, 0.0127], ["C", 0.0006, 0.8351, 0.0141], ["C", 0.0008, 0.3347, 0.0133], ["Si", 0.1665, 0.6654, 0.0566], ["Si", 0.334, 0.0022, 0.0568], ["Si", 0.1669, 0.1676, 0.0557], ["Si", 0.3344, 0.5005, 0.0556], ["Si", 0.5006, 0.834, 0.0564], ["Si", 0.4995, 0.3336, 0.0553], ["Si", 0.6659, 0.6665, 0.0561], ["Si", 0.834, 0.0003, 0.0562], ["Si", 0.6671, 0.1668, 0.056], ["Si", 0.8333, 0.4992, 0.0554], ["Si", 0.9994, 0.8336, 0.057], ["Si", 0.9996, 0.3335, 0.0555], ["C", 0.1667, 0.5, 0.0702], ["C", 0.3333, 0.8333, 0.0702], ["C", 0.1667, 1.0, 0.0702], ["C", 0.3333, 0.3333, 0.0702], ["C", 0.5, 0.6667, 0.0702], ["C", 0.5, 0.1667, 0.0702], ["C", 0.6667, 0.5, 0.0702], ["C", 0.8333, 0.8333, 0.0702], ["C", 0.6667, 1.0, 0.0702], ["C", 0.8333, 0.3333, 0.0702], ["C", 0.0, 0.6667, 0.0702], ["C", 0.0, 0.1667, 0.0702], ["Si", 0.1667, 0.5, 0.1126], ["Si", 0.3333, 0.8333, 0.1126], ["Si", 0.1667, 1.0, 0.1126], ["Si", 0.3333, 0.3333, 0.1126], ["Si", 0.5, 0.6667, 0.1126], ["Si", 0.5, 0.1667, 0.1126], ["Si", 0.6667, 0.5, 0.1126], ["Si", 0.8333, 0.8333, 0.1126], ["Si", 0.6667, 1.0, 0.1126], ["Si", 0.8333, 0.3333, 0.1126], ["Si", 0.0, 0.6667, 0.1126], ["Si", 0.0, 0.1667, 0.1126], ["C", 0.1667, 0.6667, 0.1267], ["C", 0.3333, 0.0, 0.1267], ["C", 0.1667, 0.1667, 0.1267], ["C", 0.3333, 0.5, 0.1267], ["C", 0.5, 0.8333, 0.1267], ["C", 0.5, 0.3333, 0.1267], ["C", 0.6667, 0.6667, 0.1267], ["C", 0.8333, 0.0, 0.1267], ["C", 0.6667, 0.1667, 0.1267], ["C", 0.8333, 0.5, 0.1267], ["C", 0.0, 0.8333, 0.1267], ["C", 0.0, 0.3333, 0.1267], ["Si", 0.1667, 0.6667, 0.1689], ["Si", 0.3333, 0.0, 0.1689], ["Si", 0.1667, 0.1667, 0.1689], ["Si", 0.3333, 0.5, 0.1689], ["Si", 0.5, 0.8333, 0.1689], ["Si", 0.5, 0.3333, 0.1689], ["Si", 0.6667, 0.6667, 0.1689], ["Si", 0.8333, 0.0, 0.1689], ["Si", 0.6667, 0.1667, 0.1689], ["Si", 0.8333, 0.5, 0.1689], ["Si", 0.0, 0.8333, 0.1689], ["Si", 0.0, 0.3333, 0.1689], ["C", 1.0, 0.5, 0.1828], ["C", 0.1667, 0.8333, 0.1828], ["C", 0.0, 0.0, 0.1828], ["C", 0.1667, 0.3333, 0.1828], ["C", 0.3333, 0.6667, 0.1828], ["C", 0.3333, 0.1667, 0.1828], ["C", 0.5, 0.5, 0.1828], ["C", 0.6667, 0.8333, 0.1828], ["C", 0.5, 1.0, 0.1828], ["C", 0.6667, 0.3333, 0.1828], ["C", 0.8333, 0.6667, 0.1828], ["C", 0.8333, 0.1667, 0.1828], ["Si", 1.0, 0.5, 0.2251], ["Si", 0.1667, 0.8333, 0.2251], ["Si", 0.0, 0.0, 0.2251], ["Si", 0.1667, 0.3333, 0.2251], ["Si", 0.3333, 0.6667, 0.2251], ["Si", 0.3333, 0.1667, 0.2251], ["Si", 0.5, 0.5, 0.2251], ["Si", 0.6667, 0.8333, 0.2251], ["Si", 0.5, 1.0, 0.2251], ["Si", 0.6667, 0.3333, 0.2251], ["Si", 0.8333, 0.6667, 0.2251], ["Si", 0.8333, 0.1667, 0.2251], ["C", 0.1667, 0.6667, 0.2392], ["C", 0.3333, 0.0, 0.2392], ["C", 0.1667, 0.1667, 0.2392], ["C", 0.3333, 0.5, 0.2392], ["C", 0.5, 0.8333, 0.2392], ["C", 0.5, 0.3333, 0.2392], ["C", 0.6667, 0.6667, 0.2392], ["C", 0.8333, 0.0, 0.2392], ["C", 0.6667, 0.1667, 0.2392], ["C", 0.8333, 0.5, 0.2392], ["C", 0.0, 0.8333, 0.2392], ["C", 0.0, 0.3333, 0.2392], ["H", 0.1667, 0.6667, 0.2632], ["H", 0.3333, 0.0, 0.2632], ["H", 0.1667, 0.1667, 0.2632], ["H", 0.3333, 0.5, 0.2632], ["H", 0.5, 0.8333, 0.2632], ["H", 0.5, 0.3333, 0.2632], ["H", 0.6667, 0.6667, 0.2632], ["H", 0.8333, 0.0, 0.2632], ["H", 0.6667, 0.1667, 0.2632], ["H", 0.8333, 0.5, 0.2632], ["H", 0.0, 0.8333, 0.2632], ["H", 0.0, 0.3333, 0.2632], ["O", 0.827, 0.1513, 0.9642], ["Y", 0.5905, 0.9181, 0.6747], ["O", 0.6537, 0.8384, 0.9637], ["O", 0.5349, 0.7384, 0.7604], ["O", 0.8059, 0.4785, 0.9104], ["O", 0.4562, 0.5179, 0.8356], ["O", 0.3499, 0.6827, 0.9629], ["Y", 0.1317, 0.0378, 0.7454], ["Ti", 0.5798, 0.1708, 0.8674], ["O", 0.4938, 0.4914, 0.773], ["Y", 0.9891, 0.2954, 0.8617], ["Y", 0.2108, 0.7962, 0.8669], ["Ti", 0.5568, 0.6703, 0.8055], ["O", 0.0106, 0.0021, 0.9628], ["O", 0.0617, 0.5359, 0.8679], ["N", 0.5206, 0.5168, 0.9596], ["O", 0.0443, 0.8803, 0.8329], ["O", 0.9085, 0.2816, 0.7046], ["O", 0.3382, 0.2027, 0.7605], ["O", 0.8313, 0.6779, 0.6509], ["O", 0.5974, 0.1675, 0.765], ["Ti", 0.7262, 0.2031, 0.7333], ["O", 0.0771, 0.5822, 0.7379], ["Y", 0.4453, 0.9849, 0.8067], ["O", 0.176, 0.3397, 0.963], ["O", 0.4087, 0.0166, 0.8568], ["N", 0.89, 0.3033, 0.7602], ["Y", 0.8247, 0.2929, 0.9327], ["Ti", 0.9095, 0.6198, 0.7466], ["O", 0.1874, 0.4297, 0.7713], ["Ti", 0.8204, 0.3154, 0.6701], ["N", 0.7531, 0.773, 0.8129], ["Y", 0.6651, 0.502, 0.6822], ["O", 0.9936, 0.73, 0.8877], ["N", 0.5234, 0.2814, 0.8091], ["O", 0.4513, 0.6871, 0.7066], ["N", 0.2135, 0.2662, 0.85], ["Ti", 0.6769, 0.6904, 0.9461], ["Y", 0.0061, 0.1617, 0.6819], ["Ti", 0.0607, 0.3862, 0.736], ["Ti", 0.8842, 0.525, 0.8718], ["N", 0.1609, 0.8298, 0.6523], ["N", 0.8138, 0.1501, 0.6525], ["O", 0.9612, 0.5934, 0.7924], ["N", 0.9074, 0.9348, 0.7043], ["O", 0.6205, 0.1128, 0.9024], ["O", 0.9819, 0.3175, 0.814], ["O", 0.6894, 0.311, 0.7046], ["Y", 0.1167, 0.1608, 0.9296], ["O", 0.935, 0.6676, 0.7042], ["O", 0.0526, 0.1931, 0.739], ["Ti", 0.4571, 0.8423, 0.7334], ["O", 0.6657, 0.323, 0.9626], ["O", 0.79, 0.3284, 0.8592], ["O", 0.1851, 0.4562, 0.7002], ["Ti", 0.3909, 0.3801, 0.8675], ["Y", 0.5008, 0.8799, 0.9311], ["Ti", 0.4996, 0.5717, 0.7348], ["Y", 0.2126, 0.5133, 0.9303], ["O", 0.3284, 0.6486, 0.6512], ["O", 0.485, 0.0025, 0.9641], ["O", 0.1907, 0.3371, 0.6503], ["O", 0.6827, 0.7229, 0.906], ["Y", 0.8374, 0.7954, 0.8695], ["N", 0.8858, 0.0311, 0.851], ["O", 0.2949, 0.7443, 0.9079], ["Y", 0.3074, 0.3274, 0.8002], ["O", 0.821, 0.598, 0.8421], ["N", 0.8366, 0.6899, 0.9623], ["O", 0.4806, 0.0011, 0.6481], ["N", 0.9777, 0.4767, 0.6533], ["O", 0.2479, 0.7817, 0.8212], ["Y", 0.7867, 0.3497, 0.8032], ["O", 0.6725, 0.3427, 0.6487], ["O", 0.0044, 0.9975, 0.6491], ["N", 0.015, 0.5034, 0.9579], ["Ti", 0.9762, 0.8499, 0.6801], ["N", 0.9509, 0.8019, 0.764], ["Y", 0.1361, 0.6444, 0.6862], ["O", 0.6653, 0.1089, 0.8282], ["Ti", 0.917, 0.7439, 0.8059], ["O", 0.1738, 0.9824, 0.7004], ["O", 0.8069, 0.0311, 0.7833], ["O", 0.6678, 0.8173, 0.6479], ["Ti", 0.7281, 0.9691, 0.8217], ["O", 0.3607, 0.8711, 0.6996], ["Ti", 0.9815, 0.205, 0.7828], ["Y", 0.9859, 0.6695, 0.9343], ["O", 0.5044, 0.2946, 0.881], ["O", 0.0763, 0.0169, 0.888], ["Ti", 0.3408, 0.4987, 0.6751], ["O", 0.6829, 0.644, 0.7247], ["N", 0.6456, 0.9947, 0.7246], ["O", 0.0962, 0.1265, 0.7957], ["O", 0.3363, 0.3952, 0.9057], ["Ti", 0.3056, 0.9855, 0.6717], ["Y", 0.5093, 0.3364, 0.9325], ["Ti", 0.0755, 0.0634, 0.8484], ["O", 0.4967, 0.5024, 0.6492], ["Ti", 0.5343, 0.308, 0.77], ["O", 0.3331, 0.147, 0.6495], ["Y", 0.7721, 0.8708, 0.7459], ["Y", 0.1834, 0.636, 0.7854], ["N", 0.5334, 0.821, 0.818], ["O", 0.4324, 0.4343, 0.7035], ["O", 0.3272, 0.1782, 0.96], ["O", 0.0188, 0.2939, 0.9101], ["O", 0.3469, 0.8474, 0.7642], ["O", 0.7383, 0.4636, 0.7599]]}, "definitions": "The barrier for holes is the channel's valence edge less the insulator's, and that for electrons is the insulator's conduction edge less the channel's. By our own rule, the glass's valence edge passes over one filled level for every 20 anions, which in oxides usually puts it 0.2 to 0.7 eV under the highest, and with nitrogen can put it further. Its conduction edge passes over up to as many empty levels that are spread over fewer than ten atoms.", "run_times": ["r²SCAN and HSE06 on the channel's crystal (8 atoms): 8 s on 16 vCPUs (Intel Xeon).", "melt, quench and vibrations of the glass with PET-MAD, 6 runs (104 atoms): 1,486 to 3,245 s each on 4 vCPUs (AMD EPYC).", "r²SCAN relaxation of the glass in the DFT code, 6 runs (104 atoms): 222 to 560 s each on 16 vCPUs (AMD EPYC).", "levels of the glass in the DFT code, once with HSE06 and twice with dielectric-dependent PBE0, 6 runs (104 atoms): 264 to 636 s each on 16 vCPUs (AMD EPYC, Intel Xeon).", "melt and quench of the insulator on the channel with PET-MAD, 10 runs (277 atoms): 1,412 to 1,787 s each on 16 vCPUs (AMD EPYC).", "r²SCAN relaxation of the stack in the DFT code, 10 runs (373 atoms): 237 to 452 s each on 16 vCPUs (AMD EPYC, Intel Xeon)."]}